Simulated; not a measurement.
{"formula": "Ti5Si3", "space_group": "P6_3/mcm", "property": "relaxed structure and ground state", "method": {"name": "PBE", "program": "dft", "in_general": "The crystal is relaxed with density functional theory in a plane-wave PAW code, using PBE, a GGA functional, with spin. DFT starts from a learned potential's guess (PET-MAD or PET-OMat) where that lies near the starting structure, and from the starting structure too where the guess goes far. A few collinear magnetic orders are tried wherever a moment survives, and the relaxation keeps the starting symmetry unless such an order lowers it. All this is at 0 K, for perfectly ordered crystals, without zero-point energy, spin–orbit coupling, a Hubbard U or long-range dispersion forces."}, "structure": {"cell": {"a": 7.47, "c": 5.13}, "sites": [["Ti", "4d", "1/3", "2/3", 0], ["Ti", "6g", 0.2503, 0, 0.25], ["Si", "6g", 0.6081, 0, 0.25]], "relaxed_in": "PBE", "starting_structure": "a measured one from the Crystallography Open Database", "before_relaxation": {"space_group": "P6_3/mcm", "cell": {"a": 7.465, "c": 5.162}, "sites": [["Ti", "4d", "1/3", "2/3", 0], ["Ti", "6g", 0.23, 0, 0.25], ["Si", "6g", 0.6, 0, 0.25]]}}, "values": {"volume_Å3_per_atom": 15.49, "density_g_per_cm3": 4.34, "formation_energy_eV_per_atom": -0.774, "band_gap_eV": 0.0, "magnetic_order": "none"}, "measured": ["Measured at an unlisted temperature: a = 7.465 Å and c = 5.162 Å (Journal of Metals 3, 772, 1951; COD 1541130). The relaxed volume is 0.5% smaller. In the measured cell, the relaxed fractional coordinates put every atom within 0.16 Å of its measured place."], "notes_on_the_results": {"notes": ["Relaxed Ti₅Si₃: space group P6_3/mcm, 16 atoms in the primitive cell, 15.49 Å³ per atom, 4.34 g/cm³", "Neighbours: Ti1 has 8 Ti (2 at 2.56 and 6 at 3.13 Å) and 6 Si at 2.64 Å. Ti2 has 5 Si (2 at 2.57, 1 at 2.67 and 2 at 2.77 Å) and 10 Ti (4 at 3.13, 4 at 3.17 and 2 at 3.24 Å). Si has 9 Ti at 2.57 to 2.77 Å. The shortest Si–Si distance is 3.03 Å.", "Formation energy: −0.774 eV per atom, from hcp Ti (space group P6_3/mmc) and Si (space group Fd-3m).", "Magnetism: no moments. No lower state came from starting with parallel or opposed spins.", "Band gap (PBE): none, so it is a metal. The density of states at the Fermi level, averaged over about 0.1 eV, is 0.55 per eV per atom."]}, "run_times": {"this_calculation": ["PBE single point, 11 runs (16 atoms): from 9 s (45 k-points, spin-polarised) to 20 s (490 k-points) on 4 vCPUs (Intel Xeon), summing to 2.5 min.", "PBE single point, 2 runs (32 atoms, spin-polarised, light settings): 18 s (100 k-points) and 21 s (126 k-points) on 16 vCPUs (AMD EPYC).", "PBE relaxation (16 atoms, 200 k-points, 5 steps): 21 s on 4 vCPUs (Intel Xeon).", "PBE single point with band energies (16 atoms, 216 k-points, bands at 104 k-points): 29 s on 16 vCPUs (Intel Xeon).", "Together these used 30 vCPU-minutes."]}}